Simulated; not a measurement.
{"formula": "Zn3O(SO4)2", "space_group": "Cmcm", "property": "relaxed structure and formation energy", "method": {"name": "r²SCAN", "program": "dft", "known_error": "On oxides and halides in our tests, it missed measured formation enthalpies by 0.07 eV per atom and volumes by 1% on average. Its competing phases and elements may have used any of our builds. Put on one zero, their energies agreed within 0.13 meV per atom in nine of ten, but about one magnetic run in fifty ended in another state."}, "notes": ["A learned potential took the relaxation's first steps, and DFT finished it. No distortion of lower symmetry was looked for, except any that an order of spins or orbitals brings, so the crystal may be unstable against one.", "The hull is built from a list of measured and predicted phases of these elements, in the same method. Most of those were relaxed by a learned potential and then loosely by DFT, which in a few left the potential's cell as it was.", "A label such as Zn1 counts that element's sites, in the structure's order.", "The formation energy is relative to hcp Zn, orthorhombic S₈ and O₂ molecules.", "The gap in r²SCAN is typically 20 to 30% too narrow, by our tests."], "structure": {"cell": {"a": 14.119, "b": 7.375, "c": 6.653}, "sites": [["Zn", "4a", 0, 0, 0], ["Zn", "8g", 0.121, 0.2591, 0.25], ["S", "8g", 0.1463, 0.6956, 0.25], ["O", "4c", 0, 0.1257, 0.25], ["O", "8g", 0.0996, 0.5176, 0.25], ["O", "8g", 0.2492, 0.6677, 0.25], ["O", "16h", 0.1158, 0.2001, 0.5702]], "relaxed_in": "r²SCAN", "before_relaxation": {"source": "a calculated one from the Materials Cloud three-dimensional crystals database, as copied in the data set Massive Atomic Diversity", "space_group": "Cmcm", "cell": {"a": 14.101, "b": 7.395, "c": 6.641}, "sites": [["Zn", "4a", 0, 0, 0], ["Zn", "8g", 0.1212, 0.2605, 0.25], ["S", "8g", 0.1465, 0.6951, 0.25], ["O", "4c", 0, 0.1263, 0.25], ["O", "8g", 0.0985, 0.5174, 0.25], ["O", "8g", 0.2499, 0.6643, 0.25], ["O", "16h", 0.1162, 0.1995, 0.569]]}}, "values": {"formation_energy_eV_per_atom": -1.571, "energy_above_hull_meV_per_atom": 7, "cohesive_energy_eV_per_atom": 4.13, "band_gap_eV": 4.18, "gap_is_direct": true, "least_direct_gap_eV": 4.18, "density_g_per_cm3": 3.88, "volume_Å3_per_atom": 12.37, "magnetic_order": "none", "dimensions_of_bonding": 3, "is_polar": false, "nearest_neighbours_Å": {"S–O": 1.47, "Zn–O": 1.9}, "neighbours": {"Zn1": "6 O (2 at 1.90 and 4 at 2.25 Å, the nearest two 180° apart) [ZnO₆ octahedron, uneven bonds, angles 82 to 98°]", "Zn2": "5 O at 1.93 to 2.18 Å", "S": "4 O (2 at 1.47 and 2 at 1.49 Å)", "O1": "4 Zn (2 at 1.90 and 2 at 1.97 Å)", "O2 and O3": "1 S at 1.47 Å and 1 Zn at 1.93 to 1.95 Å (S–O–Zn 144 to 152°)", "O4": "1 S at 1.49 Å and 2 Zn at 2.18 and 2.25 Å"}, "shortest_distances_of_other_pairs_Å": {"Zn–Zn": 3.06}, "lowest_mixture_of_other_formulas": [{"formula": "ZnSO4", "space_group": "Cmcm", "share_of_atoms": 0.857, "formation_energy_eV_per_atom": -1.568, "structure_is_by_analogy": true}, {"formula": "ZnO", "space_group": "P6_3mc", "share_of_atoms": 0.143, "formation_energy_eV_per_atom": -1.636, "structure_is_from": "the Materials Project"}], "energy_above_that_mixture_meV_per_atom": 7}, "measured": ["Measured on Zn3O(SO4)2 (phase not stated): formation enthalpy -2320.4 kJ/mol (298 K).", "Measured on Zn3S2O9 (P21/m): volume 12.29 Å³/atom (diffraction)."], "notes_on_the_results": {"notes": ["Through its 6 O, Zn1 shares edges with 4 Zn, and corners with 2 Zn (Zn–O–Zn 122°) and 4 S. Through its 5 O, Zn2 shares edges with 2 Zn, and corners with 1 Zn (Zn–O–Zn 120°) and 4 S. Through its 4 O, S shares corners with 6 Zn.", "The ZnSO₄ in the mixture lies 2 meV per atom below a measured form, which is in space group Pnma (COD 9009831).", "Another structure of this formula, a measured one (COD 1527112) in space group P2_1/m, is level with the crystal, and has nearly the same volume.", "No moments survive from a start with parallel spins.", "The band gap is direct, at Γ."]}, "run_times": {"relaxation_and_ground_state": ["The learned potential PET-MAD, first guess at the structure, which DFT may not use (28 atoms): 11 s on 4 vCPUs (Intel Xeon).", "r²SCAN single point (28 atoms, 36 k-points, spin-polarised): 24 s on 4 vCPUs (AMD EPYC).", "r²SCAN single point (28 atoms, 120 k-points): 10 s on 16 vCPUs (AMD EPYC).", "r²SCAN relaxation (28 atoms, 36 k-points, 5 steps): 10 s on 16 vCPUs (AMD EPYC).", "r²SCAN single point with band energies (28 atoms, 36 k-points, bands at 51 k-points): 9 s on 16 vCPUs (AMD EPYC).", "r²SCAN single point with band energies (28 atoms, 36 k-points, bands at 4 k-points): 15 s on 4 vCPUs (AMD EPYC).", "Together these used 11 vCPU-minutes."]}}